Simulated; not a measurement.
{"material": "monolayer ZrS₂ on ZrN(100)", "family": "contacts to monolayer semiconductors", "design": {"channel": "ZrS2", "contact": "ZrN", "face": null}, "system": "monolayer ZrS₂ on ZrN(100)", "channel": "ZrS₂", "contact": "ZrN", "contact_structure": "rock salt", "contact_face": "(100)", "method": "One unstrained sheet on a slab of the contact, relaxed in r²SCAN+rVV10 by our DFT code, with 0.1 eV of Gaussian smearing, from a structure that the learned potential PET-MAD had chosen and relaxed. The free sheet's HSE06 band edges, with spin–orbit shifts from r²SCAN in VASP, are placed by the electrostatic potential at the sheet's innermost atoms. The values are the cells' weighted mean.", "check_against_measurements": {"summary": "Against published spectra of 18 monolayers on clean conductors (such as those of Bruix et al.), hole barriers were 0.20 eV off (root mean square, and 0.64 at worst), and the change from one channel to another 0.13 eV off, while three monolayer transistors' electron barriers (Xing et al. and Liu et al.) were 0.16 to 0.63 eV under the calculated ones. The change from one contact to another is much less sure: in those spectra it was 0.23 eV off, no better than predicting no change (0.20), and in devices, mostly of thicker flakes that were calculated as one sheet, it was 0.34 eV off against 0.42, a gain that rests on one laboratory's series, with only 5 of 14 large calculated changes measured at half their size or more. One more measured contact gave no result, as its relaxation didn't settle. A later comparison, with one spectrum each of MoSSe, WSSe, PtTe₂, phosphorene, arsenene and PbI₂ (such as that of Sakano et al.), was worse: their hole barriers were 0.38 eV off (0.73 for phosphorene), and a change of channel 0.41 eV, against 0.73 for predicting none. Beyond those, only the dichalcogenides of Mo and W, PtSe₂, InSe and GaSe were compared. The other properties, the metallic compounds and most of the other contacts weren't.", "properties": {"electron barrier": {"bar": "missed, with an error of 0.23 eV in a change of contact in spectra, against 0.20 for predicting no change, though it met the bar in devices and, over all the spectra, for a change of channel", "least_change_taken_as_resolved": "0.45 eV"}, "hole barrier": {"bar": "missed, with an error of 0.23 eV in a change of contact in spectra, against 0.20 for predicting no change, though it met the bar in devices and, over all the spectra, for a change of channel", "least_change_taken_as_resolved": "0.45 eV"}}, "failed": {"a barrier's change between two contacts, against spectra": "an error in a change of 0.23 eV, against a bar of 0.40 and 0.20 for predicting no change, though it beat that against devices"}}, "limits": "This is an ideal, clean and static contact to an undoped sheet, unlike a metal that is evaporated straight onto one. The free sheet's edges are moved rigidly, which leaves out the contact's screening of the gap and the mixing of their states. Barriers read from transistors can be far lower. Only pure Fe, Co and Ni have spin, and no charge density wave is looked for, though a contact's free top layer can relax into one. The sheet can shift one thin slab's work function by up to about 0.3 eV.", "caution": "Some of these results are doubtful; see the notes after them.", "definitions": "The electron barrier is the sheet's conduction edge less the Fermi level, and the hole barrier the Fermi level less its valence edge. The spacing is between the two facing planes of atoms. The work of separation parts the two without letting either relax.", "free_sheet": {"structure": "1T", "lattice_A": [3.678, 3.678], "ionisation_energy_eV": 7.059, "electron_affinity_eV": 5.073}, "values": {"electron_barrier_eV": 0.301, "hole_barrier_eV": 1.685, "work_function_of_slab_underside_eV": 2.166, "vacuum_level_change_on_adding_sheet_eV": 3.034, "rigid_work_of_separation_J_per_m2": 1.957, "spacing_between_outer_planes_A": 2.648}, "cells": [{"contact_thickness": "4 planes", "contact_strains": [-0.0056, -0.0158], "area_A2": 82.01, "weight": 0.5, "values": {"electron_barrier_eV": 0.314, "hole_barrier_eV": 1.672, "work_function_of_slab_underside_eV": 2.127, "vacuum_level_change_on_adding_sheet_eV": 3.083, "rigid_work_of_separation_J_per_m2": 2.055, "spacing_between_outer_planes_A": 2.629}, "largest_force_eV_per_A": 0.023, "structure_from_learned_potential": {"cell_A": [[-0.0, 6.371, 0.0], [-12.873, -3.185, 0.0], [0.0, 0.0, 26.644]], "symbols": ["Zr", "S", "S", "Zr", "S", "S", "Zr", "S", "S", "Zr", "S", "S", "Zr", "S", "S", "Zr", "S", "S", "Zr", "S", "S", "Zr", "Zr", "Zr", "Zr", "Zr", "Zr", "Zr", "Zr", "N", "N", "N", "N", "N", "N", "N", "N", "Zr", "Zr", "Zr", "Zr", "Zr", "Zr", "Zr", "Zr", "N", "N", "N", "N", "N", "N", "N", "N", "Zr", "Zr", "Zr", "Zr", "Zr", "Zr", "Zr", "Zr", "N", "N", "N", "N", "N", "N", "N", "N", "Zr", "Zr", "Zr", "Zr", "Zr", "Zr", "Zr", "Zr", "N", "N", "N", "N", "N", "N", "N", "N"], "positions_A": [[-11.251, -1.065, 18.256], [-11.252, 1.089, 19.628], [-9.431, -0.019, 16.714], [-7.559, -1.064, 18.238], [-7.586, 1.078, 19.633], [-5.776, 0.002, 16.696], [-9.413, 2.131, 18.188], [-9.405, 4.231, 19.642], [-7.53, 3.205, 16.677], [-3.888, -1.06, 18.212], [-3.91, 1.06, 19.644], [-2.097, 0.019, 16.677], [-5.742, 2.126, 18.213], [-5.721, 4.246, 19.643], [-3.853, 3.187, 16.698], [-0.216, -1.054, 18.188], [-0.224, 1.045, 19.643], [1.623, 0.026, 16.675], [-2.069, 2.121, 18.241], [-2.044, 4.265, 19.634], [-0.201, 3.166, 16.715], [0.018, 0.0, 13.998], [-3.179, -0.001, 14.008], [-6.403, -0.001, 14.007], [-9.639, 0.0, 14.002], [-0.011, 3.186, 14.002], [-3.248, 3.184, 14.007], [-6.474, 3.184, 14.008], [-9.675, 3.185, 13.998], [-11.262, -1.578, 13.948], [-1.606, 1.603, 13.955], [-4.824, 1.592, 13.964], [-8.044, 1.583, 13.964], [-11.262, 1.579, 13.959], [-1.606, 4.768, 13.962], [-4.825, 4.776, 13.964], [-8.044, -1.584, 13.955], [-11.264, 1.593, 11.664], [-1.609, 4.778, 11.664], [-4.828, 4.778, 11.664], [-8.046, -1.593, 11.664], [-11.264, -1.593, 11.664], [-1.609, 1.593, 11.664], [-4.828, 1.593, 11.664], [-8.046, 1.593, 11.664], [-9.655, 3.185, 11.78], [-12.873, 3.185, 11.78], [-3.218, 0.0, 11.78], [-6.437, 0.0, 11.78], [-9.655, 0.0, 11.78], [-12.873, 0.0, 11.78], [-3.218, 3.185, 11.78], [-6.437, 3.185, 11.78], [-9.655, 0.0, 9.425], [-12.873, 0.0, 9.425], [-3.218, 3.185, 9.425], [-6.437, 3.185, 9.425], [-9.655, 3.185, 9.425], [-12.873, 3.185, 9.425], [-3.218, 0.0, 9.425], [-6.437, 0.0, 9.425], [-8.046, 1.593, 9.349], [-11.264, 1.593, 9.349], [-1.609, 4.778, 9.349], [-4.828, 4.778, 9.349], [-8.046, -1.593, 9.349], [-11.264, -1.593, 9.349], [-1.609, 1.593, 9.349], [-4.828, 1.593, 9.349], [-8.046, -1.593, 7.208], [-11.264, -1.593, 7.208], [-1.609, 1.593, 7.208], [-4.828, 1.593, 7.208], [-8.046, 1.593, 7.208], [-11.264, 1.593, 7.208], [-1.609, 4.778, 7.208], [-4.828, 4.778, 7.208], [-6.437, 0.0, 7.0], [-9.655, 0.0, 7.0], [0.0, 3.185, 7.0], [-3.218, 3.185, 7.0], [-6.437, 3.185, 7.0], [-9.655, 3.185, 7.0], [0.0, 6.371, 7.0], [-3.218, 0.0, 7.0]]}, "structure_after_dft": {"cell_A": [[-0.0, 6.371, 0.0], [-12.873, -3.185, 0.0], [0.0, 0.0, 26.644]], "symbols": ["Zr", "S", "S", "Zr", "S", "S", "Zr", "S", "S", "Zr", "S", "S", "Zr", "S", "S", "Zr", "S", "S", "Zr", "S", "S", "Zr", "Zr", "Zr", "Zr", "Zr", "Zr", "Zr", "Zr", "N", "N", "N", "N", "N", "N", "N", "N", "Zr", "Zr", "Zr", "Zr", "Zr", "Zr", "Zr", "Zr", "N", "N", "N", "N", "N", "N", "N", "N", "Zr", "Zr", "Zr", "Zr", "Zr", "Zr", "Zr", "Zr", "N", "N", "N", "N", "N", "N", "N", "N", "Zr", "Zr", "Zr", "Zr", "Zr", "Zr", "Zr", "Zr", "N", "N", "N", "N", "N", "N", "N", "N"], "positions_A": [[-11.25, -1.092, 18.198], [-11.252, 1.072, 19.544], [-9.415, -0.074, 16.642], [-7.557, -1.089, 18.193], [-7.598, 1.067, 19.566], [-5.753, -0.028, 16.63], [-9.421, 2.096, 18.085], [-9.408, 4.202, 19.573], [-7.551, 3.194, 16.587], [-3.875, -1.085, 18.149], [-3.912, 1.042, 19.585], [-2.075, 0.01, 16.583], [-5.753, 2.1, 18.153], [-5.716, 4.23, 19.585], [-3.876, 3.155, 16.632], [-0.208, -1.089, 18.082], [-0.22, 1.016, 19.572], [1.624, 0.022, 16.546], [-2.071, 2.097, 18.194], [-2.032, 4.253, 19.564], [-0.213, 3.11, 16.642], [0.009, -0.001, 14.076], [-3.204, 0.003, 14.047], [-6.427, 0.005, 14.031], [-9.652, 0.008, 14.02], [-0.003, 3.194, 14.02], [-3.228, 3.191, 14.03], [-6.451, 3.188, 14.046], [-9.666, 3.185, 14.074], [-11.265, -1.568, 13.909], [-1.608, 1.608, 13.914], [-4.829, 1.593, 13.921], [-8.049, 1.582, 13.919], [-11.265, 1.576, 13.914], [-1.607, 4.766, 13.918], [-4.826, 4.778, 13.92], [-8.047, -1.578, 13.914], [-11.264, 1.593, 11.664], [-1.609, 4.778, 11.664], [-4.828, 4.778, 11.664], [-8.046, -1.593, 11.664], [-11.264, -1.593, 11.664], [-1.609, 1.593, 11.664], [-4.828, 1.593, 11.664], [-8.046, 1.593, 11.664], [-9.655, 3.185, 11.819], [-12.873, 3.185, 11.819], [-3.218, 0.0, 11.819], [-6.437, 0.0, 11.819], [-9.655, 0.0, 11.819], [-12.873, 0.0, 11.819], [-3.218, 3.185, 11.819], [-6.437, 3.185, 11.819], [-9.655, 0.0, 9.464], [-12.873, 0.0, 9.464], [-3.218, 3.185, 9.464], [-6.437, 3.185, 9.464], [-9.655, 3.185, 9.464], [-12.873, 3.185, 9.464], [-3.218, 0.0, 9.464], [-6.437, 0.0, 9.464], [-8.046, 1.593, 9.355], [-11.264, 1.593, 9.355], [-1.609, 4.778, 9.355], [-4.828, 4.778, 9.355], [-8.046, -1.593, 9.355], [-11.264, -1.593, 9.355], [-1.609, 1.593, 9.355], [-4.828, 1.593, 9.355], [-8.046, -1.593, 7.236], [-11.264, -1.593, 7.236], [-1.609, 1.593, 7.236], [-4.828, 1.593, 7.236], [-8.046, 1.593, 7.236], [-11.264, 1.593, 7.236], [-1.609, 4.778, 7.236], [-4.828, 4.778, 7.236], [-6.437, 0.0, 7.068], [-9.655, 0.0, 7.068], [0.0, 3.185, 7.068], [-3.218, 3.185, 7.068], [-6.437, 3.185, 7.068], [-9.655, 3.185, 7.068], [0.0, 6.371, 7.068], [-3.218, 0.0, 7.068]]}}, {"contact_thickness": "5 planes", "contact_strains": [-0.0056, -0.0158], "area_A2": 82.01, "weight": 0.5, "values": {"electron_barrier_eV": 0.287, "hole_barrier_eV": 1.699, "work_function_of_slab_underside_eV": 2.205, "vacuum_level_change_on_adding_sheet_eV": 2.985, "rigid_work_of_separation_J_per_m2": 1.86, "spacing_between_outer_planes_A": 2.667}, "largest_force_eV_per_A": 0.01, "structure_from_learned_potential": {"cell_A": [[-0.0, 6.371, 0.0], [-12.873, -3.185, 0.0], [0.0, 0.0, 28.958]], "symbols": ["Zr", "S", "S", "Zr", "S", "S", "Zr", "S", "S", "Zr", "S", "S", "Zr", "S", "S", "Zr", "S", "S", "Zr", "S", "S", "Zr", "Zr", "Zr", "Zr", "Zr", "Zr", "Zr", "Zr", "N", "N", "N", "N", "N", "N", "N", "N", "Zr", "Zr", "Zr", "Zr", "Zr", "Zr", "Zr", "Zr", "N", "N", "N", "N", "N", "N", "N", "N", "Zr", "Zr", "Zr", "Zr", "Zr", "Zr", "Zr", "Zr", "N", "N", "N", "N", "N", "N", "N", "N", "Zr", "Zr", "Zr", "Zr", "Zr", "Zr", "Zr", "Zr", "N", "N", "N", "N", "N", "N", "N", "N", "Zr", "Zr", "Zr", "Zr", "Zr", "Zr", "Zr", "Zr", "N", "N", "N", "N", "N", "N", "N", "N"], "positions_A": [[-11.25, -1.061, 20.57], [-11.251, 1.093, 21.942], [-9.431, -0.014, 19.028], [-7.559, -1.06, 20.55], [-7.584, 1.082, 21.946], [-5.777, 0.006, 19.01], [-9.411, 2.134, 20.502], [-9.404, 4.235, 21.957], [-7.529, 3.208, 18.992], [-3.888, -1.056, 20.524], [-3.909, 1.063, 21.956], [-2.096, 0.022, 18.992], [-5.74, 2.129, 20.525], [-5.72, 4.25, 21.956], [-3.85, 3.191, 19.012], [-0.216, -1.052, 20.502], [-0.223, 1.049, 21.958], [1.624, 0.028, 18.993], [-2.068, 2.125, 20.553], [-2.044, 4.268, 21.947], [-0.199, 3.17, 19.03], [0.018, -0.0, 16.307], [-3.179, -0.002, 16.319], [-6.402, -0.001, 16.319], [-9.639, 0.0, 16.315], [-0.012, 3.185, 16.315], [-3.25, 3.184, 16.319], [-6.475, 3.183, 16.319], [-9.675, 3.185, 16.308], [-11.262, -1.577, 16.269], [-1.606, 1.603, 16.275], [-4.824, 1.591, 16.285], [-8.044, 1.582, 16.285], [-11.262, 1.578, 16.28], [-1.606, 4.767, 16.284], [-4.825, 4.776, 16.284], [-8.045, -1.584, 16.275], [-11.264, 1.593, 13.999], [-1.609, 4.778, 13.999], [-4.828, 4.778, 13.999], [-8.046, -1.593, 13.999], [-11.264, -1.593, 13.999], [-1.609, 1.593, 13.999], [-4.828, 1.593, 13.999], [-8.046, 1.593, 13.999], [-9.655, 3.185, 14.061], [-12.873, 3.185, 14.061], [-3.218, 0.0, 14.061], [-6.437, 0.0, 14.061], [-9.655, 0.0, 14.061], [-12.873, 0.0, 14.061], [-3.218, 3.185, 14.061], [-6.437, 3.185, 14.061], [-9.655, 0.0, 11.699], [-12.873, 0.0, 11.699], [-3.218, 3.185, 11.699], [-6.437, 3.185, 11.699], [-9.655, 3.185, 11.699], [-12.873, 3.185, 11.699], [-3.218, 0.0, 11.699], [-6.437, 0.0, 11.699], [-8.046, 1.593, 11.705], [-11.264, 1.593, 11.705], [-1.609, 4.778, 11.705], [-4.828, 4.778, 11.705], [-8.046, -1.593, 11.705], [-11.264, -1.593, 11.705], [-1.609, 1.593, 11.705], [-4.828, 1.593, 11.705], [-8.046, -1.593, 9.418], [-11.264, -1.593, 9.418], [-1.609, 1.593, 9.418], [-4.828, 1.593, 9.418], [-8.046, 1.593, 9.418], [-11.264, 1.593, 9.418], [-1.609, 4.778, 9.418], [-4.828, 4.778, 9.418], [-6.437, 0.0, 9.377], [-9.655, 0.0, 9.377], [0.0, 3.185, 9.377], [-3.218, 3.185, 9.377], [-6.437, 3.185, 9.377], [-9.655, 3.185, 9.377], [0.0, 6.371, 9.377], [-3.218, 0.0, 9.377], [-6.437, 3.185, 7.212], [-9.655, 3.185, 7.212], [0.0, 0.0, 7.212], [-3.218, 0.0, 7.212], [-6.437, 0.0, 7.212], [-9.655, 0.0, 7.212], [0.0, 3.185, 7.212], [-3.218, 3.185, 7.212], [-4.828, 4.778, 7.0], [-8.046, -1.593, 7.0], [-11.264, -1.593, 7.0], [-1.609, 1.593, 7.0], [-4.828, 1.593, 7.0], [-8.046, 1.593, 7.0], [-11.264, 1.593, 7.0], [-1.609, 4.778, 7.0]]}, "structure_after_dft": {"cell_A": [[-0.0, 6.371, 0.0], [-12.873, -3.185, 0.0], [0.0, 0.0, 28.958]], "symbols": ["Zr", "S", "S", "Zr", "S", "S", "Zr", "S", "S", "Zr", "S", "S", "Zr", "S", "S", "Zr", "S", "S", "Zr", "S", "S", "Zr", "Zr", "Zr", "Zr", "Zr", "Zr", "Zr", "Zr", "N", "N", "N", "N", "N", "N", "N", "N", "Zr", "Zr", "Zr", "Zr", "Zr", "Zr", "Zr", "Zr", "N", "N", "N", "N", "N", "N", "N", "N", "Zr", "Zr", "Zr", "Zr", "Zr", "Zr", "Zr", "Zr", "N", "N", "N", "N", "N", "N", "N", "N", "Zr", "Zr", "Zr", "Zr", "Zr", "Zr", "Zr", "Zr", "N", "N", "N", "N", "N", "N", "N", "N", "Zr", "Zr", "Zr", "Zr", "Zr", "Zr", "Zr", "Zr", "N", "N", "N", "N", "N", "N", "N", "N"], "positions_A": [[-11.248, -1.066, 20.513], [-11.251, 1.09, 21.882], [-9.419, -0.021, 18.969], [-7.559, -1.067, 20.517], [-7.593, 1.083, 21.902], [-5.767, 0.004, 18.969], [-9.417, 2.129, 20.434], [-9.411, 4.234, 21.906], [-7.523, 3.211, 18.939], [-3.879, -1.062, 20.491], [-3.904, 1.066, 21.92], [-2.098, 0.026, 18.936], [-5.745, 2.124, 20.493], [-5.722, 4.252, 21.922], [-3.858, 3.189, 18.969], [-0.207, -1.056, 20.432], [-0.216, 1.047, 21.904], [1.628, 0.033, 18.906], [-2.065, 2.12, 20.516], [-2.034, 4.269, 21.9], [-0.207, 3.164, 18.969], [0.019, -0.001, 16.31], [-3.182, 0.0, 16.316], [-6.409, 0.002, 16.314], [-9.644, 0.002, 16.306], [-0.009, 3.187, 16.305], [-3.245, 3.187, 16.313], [-6.473, 3.186, 16.316], [-9.677, 3.184, 16.31], [-11.264, -1.571, 16.247], [-1.606, 1.605, 16.254], [-4.827, 1.593, 16.263], [-8.047, 1.582, 16.26], [-11.264, 1.575, 16.255], [-1.608, 4.767, 16.259], [-4.828, 4.778, 16.262], [-8.049, -1.581, 16.255], [-11.264, 1.593, 14.003], [-1.609, 4.778, 14.003], [-4.828, 4.778, 14.003], [-8.046, -1.593, 14.003], [-11.264, -1.593, 14.003], [-1.609, 1.593, 14.003], [-4.828, 1.593, 14.003], [-8.046, 1.593, 14.003], [-9.655, 3.185, 14.048], [-12.873, 3.185, 14.048], [-3.218, 0.0, 14.048], [-6.437, 0.0, 14.048], [-9.655, 0.0, 14.048], [-12.873, 0.0, 14.048], [-3.218, 3.185, 14.048], [-6.437, 3.185, 14.048], [-9.655, 0.0, 11.712], [-12.873, 0.0, 11.712], [-3.218, 3.185, 11.712], [-6.437, 3.185, 11.712], [-9.655, 3.185, 11.712], [-12.873, 3.185, 11.712], [-3.218, 0.0, 11.712], [-6.437, 0.0, 11.712], [-8.046, 1.593, 11.7], [-11.264, 1.593, 11.7], [-1.609, 4.778, 11.7], [-4.828, 4.778, 11.7], [-8.046, -1.593, 11.7], [-11.264, -1.593, 11.7], [-1.609, 1.593, 11.7], [-4.828, 1.593, 11.7], [-8.046, -1.593, 9.409], [-11.264, -1.593, 9.409], [-1.609, 1.593, 9.409], [-4.828, 1.593, 9.409], [-8.046, 1.593, 9.409], [-11.264, 1.593, 9.409], [-1.609, 4.778, 9.409], [-4.828, 4.778, 9.409], [-6.437, 0.0, 9.413], [-9.655, 0.0, 9.413], [0.0, 3.185, 9.413], [-3.218, 3.185, 9.413], [-6.437, 3.185, 9.413], [-9.655, 3.185, 9.413], [0.0, 6.371, 9.413], [-3.218, 0.0, 9.413], [-6.437, 3.185, 7.221], [-9.655, 3.185, 7.221], [0.0, 0.0, 7.221], [-3.218, 0.0, 7.221], [-6.437, 0.0, 7.221], [-9.655, 0.0, 7.221], [0.0, 3.185, 7.221], [-3.218, 3.185, 7.221], [-4.828, 4.778, 7.042], [-8.046, -1.593, 7.042], [-11.264, -1.593, 7.042], [-1.609, 1.593, 7.042], [-4.828, 1.593, 7.042], [-8.046, 1.593, 7.042], [-11.264, 1.593, 7.042], [-1.609, 4.778, 7.042]]}}], "notes_on_the_results": {"notes": ["the sheet is chemically bound, by over 1 J/m², so mixed states may lie in its gap, and the barriers only say where the free sheet's edges would lie"]}, "run_times": ["starting structure from the learned potential PET-MAD, 2 runs (85 to 101 atoms): 47 s each on 16 vCPUs (AMD EPYC).", "r²SCAN+rVV10 relaxation in our DFT code (85 atoms): 600 s on 16 vCPUs (Intel Xeon).", "r²SCAN+rVV10 single point in our DFT code, 2 runs (85 to 101 atoms): 85 to 118 s each on 60 vCPUs (AMD EPYC, Intel Xeon).", "r²SCAN+rVV10 single points on the whole and its two parts in our DFT code (85 atoms): 158 s on 16 vCPUs (AMD EPYC).", "r²SCAN+rVV10 relaxation in our DFT code (101 atoms): 314 s on 60 vCPUs (AMD EPYC).", "r²SCAN+rVV10 single points on the whole and its two parts in our DFT code (101 atoms): 173 s on 60 vCPUs (AMD EPYC)."]}